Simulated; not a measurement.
{"formula": "Ca2CoNi3As4", "space_group": "P-4m2", "property": "plasma frequency and Fermi velocity", "method": {"name": "r²SCAN", "program": "The DFT code and BoltzTraP2 26.3.1", "known_error": "In our tests on 28 metals, its plasma frequencies missed the measured ones by 13% in the median and were mostly too high, most of all in the magnets Fe and FeSn, at 1.7 and 2.6 times the measured."}, "notes": ["BoltzTraP2 interpolated the bands from 5484 irreducible k-points. The sums over the Fermi surface are at 300 K, without spin–orbit coupling. The plasma frequency is Drude's, unscreened. All electrons are taken to have one mean free path λ, which isn't calculated. Correlations that make electrons heavier are left out.", "These are the figures of the magnetic order that is given, and can change much with that order.", "The remaining notes are on the crystal's structure and ground state.", "r²SCAN puts the magnetic metals Cr, Fe and Co too low in energy beside many of their compounds, so one that has been made can seem unstable, most of all where that element is among its competing phases.", "r²SCAN can give a metal moments that are too large, or that the real one lacks, and can choose the wrong order."], "caution": "The crystal's structure or ground state is in some doubt; see the notes after the results.", "values": {"plasma_frequency_eV": 3.9, "rms_fermi_velocity_1e5_m_per_s": 4.69, "resistivity_times_mean_free_path_1e-16_ohm_m2": 16.5, "lowest_plasma_frequency_eV": 2.87, "highest_plasma_frequency_eV": 4.32, "resistivity_times_mean_free_path_along_best_axis_1e-16_ohm_m2": 13.3, "resistivity_times_mean_free_path_along_worst_axis_1e-16_ohm_m2": 32.7, "spin_polarisation_of_current_percent": 23}, "structure": {"cell": {"a": 4.104, "c": 9.62}, "sites": [["Ca", "2g", 0, 0.5, 0.2495], ["Co", "1a", 0, 0, 0], ["Ni", "1b", 0.5, 0.5, 0], ["Ni", "2g", 0, 0.5, 0.6218], ["As", "1c", 0.5, 0.5, 0.5], ["As", "1d", 0, 0, 0.5], ["As", "2g", 0, 0.5, 0.8676]], "relaxed_in": "r²SCAN", "starting_structure": "a calculated one from the Alexandria database"}, "ground_state": {"method": "r²SCAN", "program": "dft", "energy_above_hull_meV_per_atom": 12, "magnetic_order": "ferromagnetic", "kind_of_order_is_decided_in_this_method": false}, "notes_on_the_results": {"notes": ["The plasma frequency is 4.32 eV in the ab plane and 2.87 along c, with a root mean square of 3.90.", "The resistivity times λ is 13.3 × 10⁻¹⁶ Ω m² in the ab plane and 32.7 along c, with a harmonic mean of 16.5.", "The mean plasma frequency is 3.06 eV for the majority spin and 2.41 eV for the minority spin, which add in squares. In these sums the two spins have 0.18 and 0.25 states per eV and atom, with root-mean-square velocities of 5.64 and 3.83 × 10⁵ m/s. With one relaxation time, the current's spin polarisation is 23%, in favour of the majority spin.", "The remaining notes are on the crystal's structure and ground state.", "The magnetic order is undecided, since the lowest states are too close to rank with confidence."]}, "run_times": {"this_property": ["r²SCAN single point with band energies, 21 runs (10 atoms, 576 k-points, spin-polarised): from 21 s (bands at 56 k-points) to 2.0 min (bands at 686 k-points) on 16 vCPUs (AMD EPYC), summing to 27 min.", "BoltzTraP2, band interpolation and Boltzmann transport, 5 runs (10 atoms, 11 bands): from 4 s (56 irreducible k-points) to 34 s (2,023 irreducible k-points) on 4 vCPUs (Intel Xeon), summing to 63 s.", "BoltzTraP2, band interpolation and Boltzmann transport (10 atoms, 11 bands, 5,484 irreducible k-points): 3.6 min on 32 vCPUs (AMD EPYC).", "Together these used 9.3 vCPU-hours."]}}